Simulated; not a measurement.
{"formula": "EuAsO2Br", "space_group": "P2_1/m", "property": "magnetic ground state among collinear orders", "method": {"name": "r²SCAN", "program": "dft", "known_error": "On compounds whose moments are Eu's in our tests, it told rightly whether a magnet has a net moment or is an antiferromagnet in 40 of 65, gave a net moment to 25 of the 51 antiferromagnets, and gave moments to all 6 that have no magnetic order. Its competing phases and elements may have used any of our builds. Put on one zero, their energies agreed within 0.13 meV per atom in nine of ten, but about one magnetic run in fifty ended in another state."}, "notes": ["The moments are spins alone, and a site's is that within a sphere whose radius is about 0.4 of its atom's shortest bond.", "r²SCAN can make the volume of a compound of divalent Eu 5% too small.", "r²SCAN puts europium's filled 4f states too high, so the real gap may be much wider than r²SCAN's."], "caution": "Some of these results are doubtful; see the notes after them.", "values": {"magnetic_order": "ferromagnetic", "kind_of_order_is_decided_in_this_method": false, "net_moment_μB_per_formula_unit": 7.0, "magnetisation_T": 0.79, "site_moments_μB": {"Eu": 6.72}, "list_of_orders": [{"order": "parallel spins", "energy_meV_per_magnetic_atom": 0}, {"order": "spins opposed in none of the Eu–Eu pairs at 3.82 Å, none at 4.71 Å and all at 6.41 Å", "energy_meV_per_magnetic_atom": 0.7}, {"order": "spins opposed in none of the Eu–Eu pairs at 3.82 Å, all at 4.71 Å and none at 6.41 Å", "energy_meV_per_magnetic_atom": 1.6}, {"order": "spins opposed in none of the Eu–Eu pairs at 3.82 Å, all at 4.71 Å and all at 6.41 Å", "energy_meV_per_magnetic_atom": 2.0}, {"order": "spins opposed in all of the Eu–Eu pairs at 3.82 Å, none at 4.71 Å and none at 6.41 Å", "energy_meV_per_magnetic_atom": 4.1}]}, "structure": {"cell": {"a": 7.112, "b": 4.164, "c": 7.175, "beta": 103.66}, "sites": [["Eu", "2e", 0.1945, 0.25, 0.4242], ["As", "2e", 0.1254, 0.25, 0.9141], ["O", "2e", 0.9511, 0.25, 0.0668], ["O", "2e", 0.9873, 0.25, 0.6755], ["Br", "2e", 0.5727, 0.25, 0.2934]], "relaxed_in": "r²SCAN", "starting_structure": "a calculated one from the Open Quantum Materials Database"}, "ground_state": {"method": "r²SCAN", "program": "dft", "energy_above_hull_meV_per_atom": 78}, "notes_on_the_results": {"notes": ["By their coarse meshes of k-points, the list's energies can be several meV off.", "The magnetic order is undecided, since the lowest states are too close to rank with confidence. One of them has opposed spins and no net moment, and the values are for another.", "This is the lowest state found from 13 collinear starts. The list's distances and energies, per Eu, are from rougher runs with fewer k-points, on the structure relaxed from parallel spins. With the full k-points, and relaxed only where that promised a gain, the best other state lies 0.7 meV per Eu higher. The list leaves out further states, from +3.4 up."]}}